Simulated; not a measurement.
{"formula": "Mg2SeS", "space_group": "P-4m2", "property": "lattice thermal conductivity", "of": {"temperature_K": 300}, "method": {"name": "the phonons' Boltzmann equation with three-phonon, four-phonon and isotope scattering, and wave-like tunnelling between branches, on forces from r²SCAN", "program": "The DFT code, phono3py 4.13 and FourPhonon 1.3, with our own scripts for the force constants", "known_error": "In our test of r²SCAN near 300 K on 44 crystals that are bonded in three dimensions, it lay typically 13% above single crystals' measured values and 50% above polycrystals', and one in ten was off by a factor of 2."}, "notes": ["Se and S are ordered here on sites with like surroundings, over which a real sample may mix them at random. The conductivity is the ordered model's. Scattering by disorder is left out, so the disordered alloy's may be several times lower, above all where it mixes unlike masses.", "The conductivity is a mean over directions, for the perfect lattice as it is at 0 K, whether or not that survives to this temperature.", "The force constants were fitted to the forces in 128 randomly displaced supercells, with Born charges found by perturbation theory with r²SCAN.", "The strongest bonds set the cubic forces' share, which says little of a loosely held atom.", "The carriers' medians are weighted by the heat that each mode carries, and that of the free path needn't be the product of the other two. These medians follow whichever modes still carry the heat, so more scattering can raise them.", "Branches are counted from the lowest at each wavevector.", "The phonons' mesh has 3,757 wavevectors, and a listed mode's share of the heat is that of all its equivalent wavevectors together. The modes nearest Γ also stand for the longer waves that the mesh misses, so their shares, and those of the lowest frequencies, depend on the mesh.", "The grains' walls are taken to scatter every phonon. The values by axis within one grain include tunnelling.", "Wavevectors q are in the reciprocal axes of the conventional cell.", "The remaining notes are on the crystal's structure and ground state.", "The gap in r²SCAN is typically 20 to 30% too narrow, by our tests."], "structure": {"cell": {"a": 4.106, "c": 5.797}, "sites": [["Mg", "2g", 0, 0.5, 0.2627], ["Se", "1a", 0, 0, 0], ["S", "1c", 0.5, 0.5, 0.5]], "relaxed_in": "r²SCAN", "starting_structure": "a calculated one from the Materials Project"}, "values": {"conductivity_W_per_m_K": 20, "conductivity_by_axis_W_per_m_K": {"a": 22, "b": 22, "c": 17}, "isotopically_pure_conductivity_W_per_m_K": 22, "conductivity_in_100_nm_grains_W_per_m_K": 10, "conductivity_by_axis_within_one_100_nm_grain_W_per_m_K": {"a": 12, "b": 12, "c": 7.8}, "frequency_below_which_heat_is_carried_in_100_nm_grains_cm-1": {"50%": 79, "90%": 160}, "percent_of_heat_by_the_lowest_three_branches_in_100_nm_grains": 71, "lattice_thermal_diffusivity_mm2_per_s": 13, "isochoric_heat_capacity_MJ_per_m3_K": 1.52, "heat_carriers": {"median_free_path_nm": 100, "median_speed_km_per_s": 2.9, "median_lifetime_ps": 36, "percent_of_heat_capacity_that_carries_half_the_heat": 2.4}, "frequency_below_which_heat_is_carried_cm-1": {"50%": 59, "90%": 129}, "percent_of_heat_by_frequency_cm-1": {"0 to 20": 6, "20 to 40": 20, "40 to 60": 24, "60 to 80": 19, "80 to 100": 11, "100 to 120": 7, "120 to 140": 5, "140 to 160": 3, "160 to 180": 1, "over 180": 4}, "percent_of_heat_by_branch": {"1": 28, "2": 32, "3": 23, "4": 8, "5": 6, "6": 1, "7 to 12": 2}, "modes_that_carry_the_most_heat": [{"branch": 3, "at": "q = (1/17, 0, 0)", "equivalent_wavevectors": 4, "frequency_cm-1": 26, "speed_km_per_s": 5.4, "lifetime_ps": 220, "percent_of_heat": 2.9}, {"branch": 3, "at": "q = (1/17, 0, 1/13)", "equivalent_wavevectors": 8, "frequency_cm-1": 39, "speed_km_per_s": 5.8, "lifetime_ps": 110, "percent_of_heat": 2.7}, {"branch": 3, "at": "q = (1/17, 1/17, 1/13)", "equivalent_wavevectors": 8, "frequency_cm-1": 43, "speed_km_per_s": 5.2, "lifetime_ps": 79, "percent_of_heat": 1.4}, {"branch": 1, "at": "q = (0, 0, 1/13)", "equivalent_wavevectors": 2, "frequency_cm-1": 14, "speed_km_per_s": 3.2, "lifetime_ps": 650, "percent_of_heat": 1.3}, {"branch": 2, "at": "q = (0, 0, 1/13)", "equivalent_wavevectors": 2, "frequency_cm-1": 14, "speed_km_per_s": 3.2, "lifetime_ps": 650, "percent_of_heat": 1.3}, {"branch": 2, "at": "q = (2/17, 1/17, 1/13)", "equivalent_wavevectors": 16, "frequency_cm-1": 33, "speed_km_per_s": 3.5, "lifetime_ps": 91, "percent_of_heat": 1.2}, {"branch": 2, "at": "q = (1/17, 0, 1/13)", "equivalent_wavevectors": 8, "frequency_cm-1": 17, "speed_km_per_s": 2.8, "lifetime_ps": 180, "percent_of_heat": 1.1}, {"branch": 2, "at": "q = (1/17, 1/17, 0)", "equivalent_wavevectors": 4, "frequency_cm-1": 21, "speed_km_per_s": 3.0, "lifetime_ps": 300, "percent_of_heat": 1.0}], "heat_capacity_weighted_anharmonic_linewidth_percent_of_frequency": 0.71, "cubic_forces_at_classical_thermal_displacements_percent_of_harmonic": 21, "four_phonon_percent_of_heat_carrying_phonons_scattering": 10, "tunnelling_percent_of_conductivity": 0}, "ground_state": {"method": "r²SCAN", "program": "dft", "energy_above_hull_meV_per_atom": 26, "magnetic_order": "none"}, "notes_on_the_results": {"notes": ["The conductivity would be 13% higher without four-phonon scattering, and 5% lower in the relaxation-time approximation.", "Our own correction for the longest sound waves, which phono3py's mesh samples poorly, gives 7% of the conductivity.", "By the fitted force constants, the lowest optical mode at Γ is 108 cm⁻¹, moving the atoms mostly perpendicular to c, with 40% of its kinetic energy on Mg, 32% on S and 28% on Se; and the lowest mode of the waves that double the cell, at R, is 61 cm⁻¹, moving the atoms mostly perpendicular to c, with 78% of its kinetic energy on Se and 22% on Mg. A mode can be low because its atoms are heavy, so these shares needn't show which atom is held most loosely.", "A separate calculation of its harmonic spectrum, by frozen waves, found no imaginary mode at its own wavevectors."]}, "run_times": {"this_property": ["Drawing of randomly displaced supercells: 2 s on 4 vCPUs (AMD EPYC).", "r²SCAN single point, 128 runs: from 5 s (16 atoms, 2×2×2 k-mesh) to 49 s (32 atoms, 3×3×3 k-mesh) on 4 vCPUs, summing to 31 min.", "r²SCAN single point, 4 runs: from 11 s (32 atoms, 12 k-points) to 30 s (28 atoms, 16 k-points) on 16 vCPUs (AMD EPYC), summing to 79 s.", "r²SCAN DFPT permittivity and Born charges with their ground state (4 atoms, 96 k-points, further k-points of its own for the field's response): 10 s on 4 vCPUs (Intel Xeon 6975P-C).", "phono3py and FourPhonon, phonon Boltzmann transport with three-phonon scattering and randomly sampled four-phonon processes, after a fit of force constants to given forces (4 atoms, 3,757 three-phonon q-points): 3.0 min on 16 vCPUs (AMD EPYC).", "Together these used 3.2 vCPU-hours."]}}